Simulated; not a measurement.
{"formula": "Sc2Ti2Ge2C", "space_group": "I4/mmm", "property": "relaxed structure and formation energy", "method": {"name": "r²SCAN", "program": "dft", "known_error": "On alloys and other crystals with few anions or none in our tests, it missed measured formation enthalpies by 0.05 eV per atom and volumes by 1.5% on average. Its competing phases and elements may have used any of our builds. Put on one zero, their energies agreed within 0.13 meV per atom in nine of ten, but about one magnetic run in fifty ended in another state."}, "notes": ["A learned potential took the relaxation's first steps, and DFT finished it. No distortion of lower symmetry was looked for, except any that an order of spins or orbitals brings, so the crystal may be unstable against one.", "The hull is built from a list of measured and predicted phases of these elements, in the same method. Most of those were relaxed by a learned potential and then loosely by DFT, which in a few left the potential's cell as it was.", "In our tests the cohesive energies of 22 transition metals missed by 0.4 eV per atom on average, and a compound carries its elements' errors in proportion.", "The states at the Fermi level are averaged over about 0.1 eV.", "Our list of phases has no other structure of this formula, so none was compared."], "caution": "Some of these results are doubtful; see the notes after them.", "values": {"formation_energy_eV_per_atom": -0.896, "energy_above_hull_meV_per_atom": 26, "cohesive_energy_eV_per_atom": 5.58, "band_gap_eV": 0.0, "states_at_fermi_level_per_eV_per_atom": 0.52, "unenhanced_sommerfeld_coefficient_mJ_per_K2_per_mol_of_atoms": 1.22, "density_g_per_cm3": 4.8, "volume_Å3_per_atom": 16.96, "magnetic_order": "ferromagnetic", "kind_of_order_is_decided_in_this_method": true, "net_moment_μB_per_formula_unit": 1.67, "dimensions_of_bonding": 3, "is_polar": false, "nearest_neighbours_Å": {"Ti–C": 2.05, "Sc–C": 2.32, "Ti–Ge": 2.8}, "neighbours": {"Sc": "1 C at 2.32 Å, 5 Ge (1 at 2.84 and 4 at 2.93 Å) and 4 Ti at 3.09 Å", "Ti": "2 C at 2.05 Å (180° apart), 4 Ge at 2.80 Å, 4 Ti at 2.90 Å and 4 Sc at 3.09 Å", "Ge": "4 Ti at 2.80 Å and 5 Sc (1 at 2.84 and 4 at 2.93 Å)", "C": "4 Ti at 2.05 Å and 2 Sc at 2.32 Å [CTi₄Sc₂ octahedron]"}, "shortest_distances_of_other_pairs_Å": {"Sc–Sc": 3.78, "Ge–Ge": 3.82}, "lowest_mixture_of_other_formulas": [{"formula": "Sc4Ge3", "space_group": "I-43d", "share_of_atoms": 0.424, "formation_energy_eV_per_atom": -0.928, "structure_is_from": "OQMD"}, {"formula": "Ti6C5", "space_group": "C2/m", "share_of_atoms": 0.286, "formation_energy_eV_per_atom": -0.984, "structure_is_from": "Alexandria"}, {"formula": "Ti10Ge6C", "space_group": "P-31m", "share_of_atoms": 0.221, "formation_energy_eV_per_atom": -0.83, "structure_is_by_analogy": true}, {"formula": "Sc5Ge3", "space_group": "P6_3/mcm", "share_of_atoms": 0.069, "formation_energy_eV_per_atom": -0.919, "structure_is_from": "the Materials Project"}], "energy_above_that_mixture_meV_per_atom": 26}, "structure": {"cell": {"a": 4.098, "c": 14.139}, "sites": [["Sc", "4e", 0, 0, 0.1639], ["Ti", "4c", 0, 0.5, 0], ["Ge", "4e", 0, 0, 0.3648], ["C", "2a", 0, 0, 0]], "relaxed_in": "r²SCAN", "before_relaxation": {"source": "a calculated one from the Alexandria database", "space_group": "I4/mmm", "cell": {"a": 4.103, "c": 14.247}, "sites": [["Sc", "4e", 0, 0, 0.1632], ["Ti", "4c", 0, 0.5, 0], ["Ge", "4e", 0, 0, 0.3649], ["C", "2a", 0, 0, 0]]}}, "notes_on_the_results": {"notes": ["The formation energy is relative to hcp Sc (ferromagnetic in r²SCAN, unlike the real metal; the moments lower that metal by about 40 meV per Sc atom), ω-Ti (lower in r²SCAN than its usual form), diamond Ge and graphite.", "DFT often gives a metal weak moments that the real one lacks, so this one's may not be real."]}, "run_times": {"relaxation_and_ground_state": ["The learned potential PET-MAD, first guess at the structure, which DFT may not use (7 atoms): 12 s on 4 vCPUs (AMD EPYC).", "r²SCAN single point, 10 runs: from 7 s (7 atoms, 288 k-points, light settings) to 33 s (14 atoms, 144 k-points, spin-polarised, light settings) on 4 vCPUs (AMD EPYC), summing to 3.2 min.", "r²SCAN single point, 3 runs (spin-polarised): from 13 s (14 atoms, 144 k-points, light settings) to 54 s (14 atoms, 576 k-points) on 16 vCPUs (AMD EPYC), summing to 1.7 min.", "r²SCAN relaxation, 5 runs (spin-polarised): from 10 s (7 atoms, 400 k-points, 5 steps) to 80 s (28 atoms, 288 k-points, 2 steps) on 16 vCPUs (AMD EPYC), summing to 4.8 min.", "r²SCAN single point (7 atoms, 288 k-points, spin-polarised, light settings): 67 s on 4 vCPUs (AMD EPYC).", "r²SCAN single point with band energies (7 atoms, 1,152 k-points, bands at 172 k-points, spin-polarised): 15 s on 16 vCPUs (AMD EPYC).", "Together these used 2.1 vCPU-hours."]}}